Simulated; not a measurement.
{"formula": "Sr2MgSi2O7", "space_group": "P-42_1m", "property": "lattice thermal conductivity", "of": {"temperature_K": 600}, "method": {"name": "the phonons' Boltzmann equation with three-phonon, four-phonon and isotope scattering, and wave-like tunnelling between branches, on forces from r²SCAN", "program": "The DFT code, phono3py 4.13 and FourPhonon 1.3, with our own scripts for the force constants", "known_error": "In our test of r²SCAN near 300 K on 7 crystals with such strongly damped phonons, it was typically a factor of 1.4 from the measured value, and mostly too low."}, "notes": ["The conductivity is a mean over directions, for the perfect lattice as it is at 0 K, whether or not that survives to this temperature.", "The force constants were fitted to the forces in 58 randomly displaced supercells, with Born charges found by perturbation theory with r²SCAN.", "The strongest bonds set the cubic forces' share, which says little of a loosely held atom.", "The carriers' medians are weighted by the heat that each mode carries, and that of the free path needn't be the product of the other two. These medians follow whichever modes still carry the heat, so more scattering can raise them.", "Branches are counted from the lowest at each wavevector.", "The phonons' mesh has 225 wavevectors, and a listed mode's share of the heat is that of all its equivalent wavevectors together. The modes nearest Γ also stand for the longer waves that the mesh misses, so their shares, and those of the lowest frequencies, depend on the mesh. The four-phonon rates are sampled at random, so the lifetime and share of a mode that is scattered mostly that way can be far off.", "Tunnelling between branches is in the conductivity, and is left out of the shares of the heat and of the medians.", "The grains' walls are taken to scatter every phonon. The values by axis within one grain have the bulk crystal's tunnelling.", "An element's sites are numbered in the order in which the structure lists them.", "Wavevectors q are in the reciprocal axes of the conventional cell.", "The remaining notes are on the crystal's structure and ground state.", "The gap in r²SCAN is typically 20 to 30% too narrow, by our tests."], "caution": "Some of these results are doubtful; see the notes after them.", "structure": {"cell": {"a": 8.013, "c": 5.163}, "sites": [["Sr", "4e", 0.1653, 0.6653, 0.492], ["Mg", "2a", 0, 0, 0], ["Si", "4e", 0.3613, 0.8613, 0.0561], ["O", "2c", 0, 0.5, 0.8369], ["O", "4e", 0.3601, 0.8601, 0.7454], ["O", "8f", 0.0794, 0.1899, 0.8019]], "relaxed_in": "r²SCAN", "starting_structure": "a measured one from the Crystallography Open Database"}, "values": {"conductivity_W_per_m_K": 1.8, "conductivity_by_axis_W_per_m_K": {"a": 2.1, "b": 2.1, "c": 1.3}, "isotopically_pure_conductivity_W_per_m_K": 1.8, "conductivity_in_100_nm_grains_W_per_m_K": 1.6, "conductivity_by_axis_within_one_100_nm_grain_W_per_m_K": {"a": 1.8, "b": 1.8, "c": 1.1}, "frequency_below_which_heat_is_carried_in_100_nm_grains_cm-1": {"50%": 66, "90%": 504}, "percent_of_heat_by_the_lowest_three_branches_in_100_nm_grains": 59, "lattice_thermal_diffusivity_mm2_per_s": 0.67, "isochoric_heat_capacity_MJ_per_m3_K": 2.67, "heat_carriers": {"median_free_path_nm": 9.5, "median_speed_km_per_s": 3.2, "median_lifetime_ps": 2.6, "percent_of_heat_capacity_that_carries_half_the_heat": 0.49}, "frequency_below_which_heat_is_carried_cm-1": {"50%": 58, "90%": 490}, "percent_of_heat_by_frequency_cm-1": {"0 to 100": 69, "100 to 200": 9, "200 to 300": 6, "300 to 400": 6, "400 to 500": 2, "500 to 600": 6, "over 600": 4}, "percent_of_heat_by_branch": {"1": 21, "2": 29, "3": 16, "4": 3, "5": 0, "6": 0, "7 to 72": 31}, "modes_that_carry_the_most_heat": [{"branch": 2, "at": "q = (1/5, 0, 0)", "equivalent_wavevectors": 4, "frequency_cm-1": 33, "speed_km_per_s": 3.8, "lifetime_ps": 22, "percent_of_heat": 12.1}, {"branch": 1, "at": "q = (1/5, 0, 1/9)", "equivalent_wavevectors": 8, "frequency_cm-1": 38, "speed_km_per_s": 3.2, "lifetime_ps": 12, "percent_of_heat": 8.1}, {"branch": 3, "at": "q = (1/5, 0, 0)", "equivalent_wavevectors": 4, "frequency_cm-1": 52, "speed_km_per_s": 5.6, "lifetime_ps": 5.8, "percent_of_heat": 7.2}, {"branch": 3, "at": "q = (0, 0, 1/9)", "equivalent_wavevectors": 2, "frequency_cm-1": 46, "speed_km_per_s": 6.3, "lifetime_ps": 7.3, "percent_of_heat": 4.5}, {"branch": 2, "at": "q = (1/5, 0, 1/9)", "equivalent_wavevectors": 8, "frequency_cm-1": 41, "speed_km_per_s": 3.5, "lifetime_ps": 5.3, "percent_of_heat": 4.1}, {"branch": 1, "at": "q = (1/5, 1/5, 0)", "equivalent_wavevectors": 4, "frequency_cm-1": 39, "speed_km_per_s": 3.1, "lifetime_ps": 8.4, "percent_of_heat": 2.6}, {"branch": 2, "at": "q = (1/5, 1/5, 1/9)", "equivalent_wavevectors": 8, "frequency_cm-1": 48, "speed_km_per_s": 3.2, "lifetime_ps": 3.9, "percent_of_heat": 2.3}, {"branch": 3, "at": "q = (1/5, 1/5, 0)", "equivalent_wavevectors": 4, "frequency_cm-1": 75, "speed_km_per_s": 5.1, "lifetime_ps": 2.2, "percent_of_heat": 1.9}], "heat_capacity_weighted_anharmonic_linewidth_percent_of_frequency": 6.1, "cubic_forces_at_classical_thermal_displacements_percent_of_harmonic": 20, "four_phonon_percent_of_heat_carrying_phonons_scattering": 18, "tunnelling_percent_of_conductivity": 38}, "ground_state": {"method": "r²SCAN", "program": "dft", "energy_above_hull_meV_per_atom": 0, "magnetic_order": "none"}, "notes_on_the_results": {"notes": ["The conductivity would be 16% higher without four-phonon scattering, and unchanged in the relaxation-time approximation.", "Our own correction for the longest sound waves, which phono3py's mesh samples poorly, gives 12% of the conductivity.", "Tunnelling isn't calculated again for the mean values without four-phonon scattering, with one isotope of each element and in grains, but is held at 0.68 W/(m K).", "By the fitted force constants, the lowest optical mode at Γ is 80 cm⁻¹, moving the atoms mostly perpendicular to c, with 96% of its kinetic energy on Sr; and the lowest mode of the waves that double the cell, at X, is 63 cm⁻¹, moving the atoms mostly along c, with 50% of its kinetic energy on Sr, 33% on O (20% on O3) and 12% on Si.", "At 600 K its phonons are strongly damped. Heat then also shifts their frequencies, which is left out, and can change the value by a third or more.", "A separate calculation of its harmonic spectrum, by frozen waves, found no imaginary mode at its own wavevectors.", "The remaining notes are on the crystal's structure and ground state.", "Learned potentials relaxed some other structures of this formula and put them higher, and DFT didn't calculate them, so one may still be lower."]}, "run_times": {"this_property": ["Drawing of randomly displaced supercells: 2 s on 4 vCPUs (Intel Xeon).", "r²SCAN single point, 62 runs: from 8 s (72 atoms, 4 k-points) to 32 s (120 atoms, 4 k-points) on 16 vCPUs (AMD EPYC), summing to 15 min.", "r²SCAN DFPT permittivity and Born charges with their ground state (24 atoms, 24 k-points, further k-points of its own for the field's response): 16 s on 16 vCPUs (AMD EPYC).", "phono3py and FourPhonon, phonon Boltzmann transport with three-phonon scattering and randomly sampled four-phonon processes, after a fit of force constants to given forces (24 atoms, 225 three-phonon q-points): 2.5 min on 16 vCPUs (Intel Xeon).", "Together these used 4.8 vCPU-hours."]}}